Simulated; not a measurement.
{"formula": "NaPb2YBr8", "space_group": "P2/m", "property": "spin–orbit splittings at the band edges", "method": {"name": "r²SCAN with spin–orbit coupling", "program": "dft", "known_error": "In our tests on 11 semiconductors with no atom heavier than tellurium, r²SCAN's split-off energies were typically 5% under the measured ones (in Carrier and Wei, arXiv:cond-mat/0403409), while its gaps are usually too narrow, and its spin splittings have had only one test against measurement (Sakano et al., arXiv:1205.3005)."}, "notes": ["The bands, and so the gap, were made self-consistent with spin–orbit coupling, with no atom moved.", "The crystal has an inversion, which with time reversal keeps every level twofold, so no band's spins are split.", "Coordinates of k are in the reciprocal axes of the conventional cell.", "The remaining notes are on the crystal's structure and ground state.", "The gap of a halide in r²SCAN+rVV10 is typically 25 to 35% too narrow, by our tests.", "With spin–orbit coupling a gap in r²SCAN+rVV10 is usually too narrow, so it needn't be nearer the real one than the gap without."], "values": {"r²SCAN_gap_without_the_coupling_eV": 3.54, "r²SCAN_gap_with_the_coupling_eV": 2.87, "valence_top_at": "near k = (0.5, 0.17, 0)", "conduction_bottom_at": "zone-boundary point k = (0.5, 0, 0)", "valence_spin_splitting_meV": 0, "valence_spin_splitting_coefficient_α_eV_Å": 0, "conduction_spin_splitting_meV": 0, "conduction_spin_splitting_coefficient_α_eV_Å": 0}, "structure": {"cell": {"a": 6.629, "b": 8.679, "c": 7.053, "beta": 90.45}, "sites": [["Na", "1a", 0, 0, 0], ["Pb", "2l", 0.5, 0.2445, 0.5], ["Y", "1b", 0, 0.5, 0], ["Br", "2m", 0.2472, 0, 0.6556], ["Br", "2n", 0.225, 0.5, 0.6657], ["Br", "4o", 0.2429, 0.2625, 0.1425]], "relaxed_in": "r²SCAN+rVV10", "starting_structure": "a calculated one from the Alexandria database"}, "ground_state": {"method": "r²SCAN+rVV10", "program": "dft", "energy_above_hull_meV_per_atom": 35, "magnetic_order": "none"}, "notes_on_the_results": {"notes": ["Without the coupling, neither edge is a threefold level that lies clear of the other bands, so no split-off energy is given."]}, "run_times": {"this_property": ["r²SCAN single point, 2 runs (12 atoms): 13 s (24 k-points) and 34 s (96 k-points) on 4 vCPUs (Intel Xeon).", "r²SCAN single point with band energies (12 atoms, 24 k-points, bands at 69 k-points): 9 s on 16 vCPUs (Intel Xeon).", "r²SCAN single point with band energies (12 atoms, 24 k-points, bands at 37 k-points): 33 s on 4 vCPUs (Intel Xeon).", "r²SCAN+SOC single point with band energies (12 atoms, 24 k-points, with a search for the band edges over many further k-points): 13 s on 16 vCPUs (Intel Xeon).", "Together these used 11 vCPU-minutes."]}}